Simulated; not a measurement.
{"formula": "Sn4Bi2P", "space_group": "R-3m", "property": "Bader charges", "method": {"name": "r²SCAN+rVV10, with Bader's analysis of the density", "program": "our DFT code", "known_error": "In our tests on over 100 crystals, our DFT code's and VASP's mean charges of an element differed by 0.01 e in the median, and by about 0.3 e at most, in perchlorates, where our DFT code's match a calculation with all the electrons."}, "notes": ["Sites are numbered by element in the order of the structure's list, and are given only where an element's atoms differ by 0.05 e or more.", "A Bader charge is not an oxidation state: in a salt it's usually smaller, and in an alloy it also counts how the atoms share the space.", "Our own script averages the atoms' charges, and gives any maximum of the density on a bond between two like atoms of a non-metal or metalloid to those atoms.", "Electrons between the atoms, as in an electride, count as an atom's unless the density has a maximum there.", "The values leave out spin–orbit coupling."], "values": {"mean_charges_e": {"Sn": 0.36, "Bi": -0.26, "P": -0.93}, "charges_of_unlike_sites_e": {"Sn1": 0.15, "Sn2": 0.58}, "mean_basin_volumes_Å3": {"Sn": 26.3, "Bi": 33.4, "P": 25.6}}, "structure": {"cell": {"a": 4.273, "c": 37.479}, "sites": [["Sn", "6c", 0, 0, 0.14], ["Sn", "6c", 0, 0, 0.2957], ["Bi", "6c", 0, 0, 0.4278], ["P", "3a", 0, 0, 0]], "relaxed_in": "r²SCAN+rVV10", "starting_structure": "a calculated one from the Open Quantum Materials Database"}, "ground_state": {"method": "r²SCAN+rVV10", "program": "our DFT code", "energy_above_hull_meV_per_atom": 89, "magnetic_order": "none"}, "run_times": {"this_property": ["Our DFT code, r²SCAN+rVV10 single point with Bader charges (7 atoms, 578 k-points): 38 s on 4 vCPUs (Intel Xeon)."]}}